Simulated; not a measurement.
{"formula": "InSbS2", "space_group": "R-3m", "property": "optical response and colour of a metal", "method": {"name": "r²SCAN+rVV10", "program": "dft", "known_error": "In our tests on 21 metals, its reflectance near 633 nm missed the measured one by 4 percentage points in the median, but by 19 to 28 in copper, TiN and AuAl₂, and in an earlier test by 38 in VN."}, "notes": ["The spectrum is that of independent particles, without local fields or spin–orbit coupling. The free electrons' damping isn't calculated, but taken as 0.1 eV. The transitions between bands are smeared by 0.1 eV, and their lifetimes, which would smooth peaks and dips, are left out.", "The lowest plasmon is taken as the first energy at which ε₁ rises through zero with an ε₂ under 2, or under 5 if that zero is sharp. The strongest peak of energy loss can lie far higher. Over 8 eV ε₁ often grazes zero, so the plasmon can be many eV wide, and another zero could have counted. Its energy hasn't been tested against measurement."], "structure": {"cell": {"a": 3.701, "c": 24.877}, "sites": [["In", "3a", 0, 0, 0], ["Sb", "3b", 0, 0, 0.5], ["S", "6c", 0, 0, 0.3926]], "relaxed_in": "r²SCAN+rVV10", "starting_structure": "a calculated one from the Alexandria database"}, "values": {"unscreened_plasma_energy_of_free_electrons_eV": 4.39, "least_unscreened_plasma_energy_over_polarisations_eV": 1.16, "polarisation_of_plasmon_and_onset": "across c", "lowest_plasmon_eV": 16.72, "interband_onset_eV": 1.13, "reflectance_percent": {"450 nm": 38, "550 nm": 45, "633 nm": 41, "650 nm": 38}, "permittivity_at_633_nm": {"ε1": 8.8, "ε2": 9.1}, "dip_in_reflectance": {"wavelength_nm": 740, "reflectance_percent": 30}, "interband_ε2": {"0.5 eV": 0.0, "0.75 eV": 0.03, "1 eV": 0.46, "1.25 eV": 1.0, "1.5 eV": 2.3, "2 eV": 9.4, "3 eV": 11, "5 eV": 8.8}, "colour_CIELAB": {"L*": 72, "a*": -4, "b*": 6, "C*": 7}, "sunlight_absorbed_by_an_opaque_piece_percent": 52, "daylight_through_a_10_nm_film_percent": 38, "width_of_hyperbolic_range_eV": 1.05, "absorption_of_a_small_sphere_in_water_um2_per_um3": {"400 to 700 nm": 24, "700 to 1350 nm": 13}, "mean_interband_ε2_from_800_to_2500_nm": 0.73}, "ground_state": {"method": "r²SCAN+rVV10", "program": "dft", "energy_above_hull_meV_per_atom": 107, "magnetic_order": "none"}, "notes_on_the_results": {"notes": ["A reflectance is a flat surface's at normal incidence, and the colour is that of its mirror reflection in daylight. They and ε are means over polarisations. The film is free-standing, and the sunlight is AM1.5G. The sphere is far smaller than the wavelength, and a value for a range is a mean over photon energy. The dip is the lowest clear local minimum from 390 to 750 nm, and its place is only rough.", "The crystal is so anisotropic that the film is calculated from the whole tensor of ε, and not from its mean. The film's value is the daylight that passes through flat grains which are much wider than the wavelength, averaged over all their orientations, for unpolarised light that falls face on. A single crystal 10 nm thick would pass 35 to 47%, depending on its orientation. A film whose grains are far smaller than its thickness would pass 39%, by Bruggeman's effective medium. We haven't tested either model of the grains against a measured film, and grains of a size between them can give a value outside both.", "The free electrons' plasma energy is 4.39 eV (5.3 across c and 1.2 along c). The plasmon is given for light polarised across c, where the crystal conducts best. That polarisation's ε₁ first rises through zero at 1.59 eV, but with an ε₂ of 4.3 that is too damped to count as a plasmon. With such a loss a zero counts only if its width is under a fifth of its energy, and this one's width is 0.52 eV. The lowest zero that is sharp, or has little loss, is the plasmon at 16.72 eV.", "Up to 8 eV, the mean ε₂ of the transitions between bands has local peaks of 9.4 at 2.0 eV, 11 at 3.0 eV and 7.2 at 6.6 eV. For light polarised across c, the ε₂ of the transitions between bands first reaches 1 at 1.13 eV. A clear window, in which it stays under 1 just above the plasmon, is looked for only where the plasmon lies under 5 eV.", "At 633 nm, depending on the polarisation, it reflects 40% across c and 42% along c, a contrast of 2 points.", "Between 0.5 and 5 eV, a small sphere of it in water absorbs with its most prominent peak at 1.38 eV, where its cross-section for each volume is 30 μm² per μm³ and ε is −3.7 + 3.3i for the polarisation that absorbs most. The sphere's plasmon needs ε₁ near −3.5 and a small ε₂.", "From 0.34 eV to 1.39 eV the crystal is hyperbolic: ε₁ is negative for one polarisation and positive for another, and in both larger in size than ε₂. The loss matters least at 0.81 eV, where ε is −33 + 5.3i across c and 13 + 0.26i along c. Its lower end is set by the positive ε₁, and just beyond it ε is 3.3 + 3.4i along c. Its upper end is set by the negative ε₁, and just beyond it ε is −3.2 + 3.4i across c."]}, "run_times": {"this_property": ["r²SCAN+rVV10 single point with independent-particle optics (4 atoms, 722 k-points, 28 empty bands): 20 min on 4 vCPUs (AMD EPYC)."]}}